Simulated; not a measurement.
{"formula": "AuSn4", "space_group": "Ccce", "property": "core-level shift in X-ray photoemission", "of": {"line": "Sn 3d", "reference": "white tin, in space group 141"}, "method": {"name": "r²SCAN without spin–orbit coupling, with a core electron lifted to the Fermi level on one atom in a supercell of 40 atoms, and the valence electrons relaxed (ΔSCF). Our own script subtracts the reference crystal's result", "program": "VASP 6.6.1", "known_error": "In our tests on 43 lines of metals it missed the measured shifts by 0.3 eV on average, and Pd's and Pt's in intermetallics were about 0.6 too high."}, "notes": ["A positive shift is a higher binding energy than the reference's. The initial-state part is from the level's depth in the ground state, and the screening part is positive where the hole is screened less well than in the reference. Satellites, vibrations and surfaces are left out.", "The level's depth is from the crystal's own cell, and the screening part from two runs of the supercell with the same settings, with the hole and without. There the hole's atom is a species of its own, and the others may have softer PAW files.", "The reference was calculated at its measured structure.", "The remaining notes are on the crystal's structure and ground state.", "r²SCAN puts grey tin, the reference for Sn, about 0.1 eV per atom too far below white tin, the metal (against the real difference in Mehl et al., arXiv:2010.07168). So a metal's formation energy can be about 0.1 eV too high for each Sn atom, as our fit to measured intermetallics also finds, with a wide scatter. That changes its energy above the hull only where elemental Sn is a competing phase."], "values": {"binding_energy_from_the_fermi_level_eV": 485.12, "binding_energy_shift_eV": 0.22, "initial_state_part_eV": 0.16, "screening_part_eV": 0.06, "counted_from": "the Fermi level", "reference_counted_from": "the Fermi level"}, "structure": {"origin_choice": 2, "cell": {"a": 6.577, "b": 11.854, "c": 6.538}, "sites": [["Au", "4a", 0, 0.25, 0.25], ["Sn", "16i", 0.1647, 0.1194, 0.5852]], "relaxed_in": "r²SCAN", "starting_structure": "a calculated one from the Materials Project"}, "ground_state": {"method": "r²SCAN", "program": "our DFT code", "energy_above_hull_meV_per_atom": 85, "magnetic_order": "none"}, "run_times": {"this_property": ["VASP, r²SCAN ground state with its core levels, 2 runs: 51 s (2 atoms, 4,320 k-points) and 4.9 min (10 atoms, 360 k-points) on 16 vCPUs (AMD EPYC).", "VASP, r²SCAN ΔSCF core-level binding energy from a ground state and a core-hole run, 2 runs: 2.8 min (32 atoms, 3×3×3 k-mesh) and 7.8 min (40 atoms, 32 k-points) on 16 vCPUs (AMD EPYC).", "Together these used 4.4 vCPU-hours.", "Its runs, timed or not, include those on its reference."]}}